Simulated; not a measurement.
{"formula": "Ti2Mn", "space_group": "Cmcm", "property": "magnetic ordering temperature, exchange couplings and magnons", "method": {"name": "r²SCAN linear response, with a classical Monte Carlo", "program": "The DFT code and UppASD 6.0.2"}, "notes": ["The spins are turned slightly, with all the electrons free to relax, and the energy is mapped on E = −Σ J e·e over pairs of unit vectors, so a positive J favours parallel spins.", "The Curie–Weiss temperature is much rougher than an ordering temperature, and can have the wrong sign where couplings compete.", "A coupling's neighbours are the number of such pairs that an atom of its first site has, on average.", "An element's sites are numbered as they come in the structure."], "caution": "Some of these results are doubtful; see the notes after them.", "structure": {"cell": {"a": 3.022, "b": 13, "c": 4.443}, "sites": [["Ti", "4c", 0, 0.0747, 0.25], ["Ti", "4c", 0, 0.775, 0.25], ["Mn", "4c", 0, 0.4223, 0.25]], "relaxed_in": "r²SCAN", "starting_structure": "a calculated one from the Open Quantum Materials Database"}, "values": {"neel_temperature_K": 221, "mean_field_temperature_K": 291, "curie_weiss_temperature_K": 248, "model_keeps_the_order": true, "magnon_bandwidth_meV": 294, "fastest_magnon_speed_km_per_s": 28, "slowest_magnon_speed_km_per_s": 16, "mean_spins_by_hirshfeld_partitioning_μB": {"Mn": 0.71}, "chief_couplings": [{"pair": "Mn–Mn", "distance_Å": 3.0, "neighbours": 2, "spins": "parallel", "J_meV": 8.6}, {"pair": "Mn–Mn", "distance_Å": 3.02, "neighbours": 2, "spins": "parallel", "J_meV": 13.4}, {"pair": "Mn–Mn", "distance_Å": 4.26, "neighbours": 4, "spins": "parallel", "J_meV": 3.9}, {"pair": "Mn–Mn", "distance_Å": 4.44, "neighbours": 2, "spins": "parallel", "J_meV": 1.4}, {"pair": "Mn–Mn", "distance_Å": 5.37, "neighbours": 4, "spins": "parallel", "J_meV": 0.48}, {"pair": "Mn–Mn", "distance_Å": 6.75, "neighbours": 4, "spins": "parallel", "J_meV": 0.7}, {"pair": "Mn–Mn", "distance_Å": 6.75, "neighbours": 4, "spins": "opposed", "J_meV": -0.5}]}, "ground_state": {"method": "r²SCAN", "program": "dft", "energy_above_hull_meV_per_atom": 19, "magnetic_order": "antiferromagnetic", "kind_of_order_is_decided_in_this_method": null}, "notes_on_the_results": {"notes": ["The state that began with all its spins parallel has moments of quite other sizes, and lies 60 meV per spin above this order in r²SCAN, which is far more than in the model. So its spins don't follow the model, and none of these values can be relied on.", "In this calculation it is a metal. The moments on Ti1 (0.36 μB) and Ti2 (0.21 μB) count as induced, and not as spins. Induced moments are by Hirshfeld's partitioning. The spins of Mn are given the atoms' own moments, by Hirshfeld's partitioning, since the DFT code's figure for the moment that turns with each is much smaller, or of the other sign. The magnons depend on that choice, and are rough.", "All of one atom's couplings add up to: Mn +75.1 meV. In such a sum each counts as positive where it favours this order. The model fades them out between 12 and 24 Å, and each sum is of the faded ones, though the chief couplings are given whole. In the model, parallel spins lie 5.5 meV per spin above this order, with the structure held.", "In the model this order is stable against every small turn, so no spiral, canting or other order lies lower.", "Moments this small change their size as they turn, which the model leaves out, so the temperatures may be wrong by a factor of two or more.", "The magnons are from linear spin-wave theory without anisotropy. The higher magnons would be broadened by the electrons' spin flips. The model holds these small moments at a fixed size, so its magnons may be far off.", "The response is on a k-mesh of 560 points, with a smearing of 0.1 eV.", "A metal's distant couplings converge slowly. In our test on 142 metals of up to 16 atoms, by the force theorem, a k-mesh 1.5 times as fine, with the couplings faded out by 36 Å, changed the mean-field temperature by a median 1%. It changed those stiffnesses and magnon speeds that we would give as values by a median 3%, and one in ten by over 14%, and it reversed the order's stability against small turns in 9 of the metals.", "The remaining notes are on the crystal's structure and ground state.", "Whether the kind of order is decided isn't given, since it didn't pass our checks.", "DFT often gives a metal weak moments that the real one lacks, so this one's may not be real."]}, "run_times": {"this_property": ["r²SCAN single point (12 atoms, 100 k-points, spin-polarised, light settings): 11 s on 4 vCPUs (AMD EPYC).", "r²SCAN single point with exchange couplings (12 atoms, 560 k-points, spin-polarised): 15 min on 16 vCPUs (Intel Xeon).", "UppASD, classical Heisenberg Monte Carlo temperature scan with the model's ground state and spin waves (4 spins and 2,660 couplings per cell, supercells of some thousands of spins): 6.5 min on 4 vCPUs (Intel Xeon).", "Together these used 4.4 vCPU-hours."]}}